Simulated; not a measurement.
{"material": "amorphous Si₀.₇Tm₀.₃O₁.₈₅ on GaN", "family": "amorphous insulators on GaN and silicon carbide", "design": {"channel": "GaN", "host": "Si", "guest": "Tm", "share": 0.3, "nitrogen": 0}, "what": "one cell of amorphous Si₀.₇Tm₀.₃O₁.₈₅", "formula": "Tm12O74Si28", "method": "Quenched from the melt with the learned potential PET-MAD, which also gave the vibrations, and relaxed with its cell in r²SCAN (our DFT code). The gap with vibrations is from one snapshot, so its difference from the gap at rest is noisy. A gap is at Γ. It passes over one filled level for every 20 anions, and up to as many empty ones that are spread over fewer than ten atoms. The optical permittivity is from r²SCAN in VASP.", "check_against_measurements": {"summary": "Barriers for holes were compared with 18 photoemission values from three groups, mostly of simple oxides on GaN. A change of insulator within one group's values was 0.63 eV off, against 1.03 eV for predicting no change, but among the metal oxides alone it was hardly better than predicting no change. Barriers for electrons failed the same check (1.6 eV off, no better than no change), and oxynitrides, the interface's own dipole and the other properties are unchecked.", "properties": {"barrier for holes": {"bar": "missed, with an error in a change of 0.63 eV, where 0.5 was allowed and predicting no change gives 1.03", "least_change_taken_as_resolved": "0.65 eV"}}, "failed": {"barrier for electrons": "an error in a change of 1.63 eV, against a bar of 0.50 and 1.60 for predicting no change"}}, "known_limit": "Against 12 measured cases on GaN and SiC, ten of this method's conduction edges were within about 0.8 eV, as often high as low. MgO's was about 3 eV too low, and that of an oxide of Al and Ti 1.5 eV too high. So a change in the barrier for electrons between insulators was no better than predicting none. Where our DFT code holds a lanthanide's 4f shell in the core, it uses pslibrary's PAW files with an added f projector. That projector was set by agreement with VASP, so a repeat in VASP isn't wholly independent.", "caveats": ["The learned potential treated Tm as Lu. DFT has Tm with its 4f shell in the core, so the edges leave out any 4f levels.", "By our own rule, a cell is partly crystallised if its cations' strongest Bragg peak is over half a perfect crystal's. Glassy ones have 0.15 to 0.4 of it, and some lie between.", "The hybrid's gaps of these glasses can miss those of real films by about 2 eV either way. Silica's is 9.9 eV against a measured 8.9 (Afanas'ev and Stesmans, 2000), and MgO's barriers on GaN are 2.3 eV for holes and 0.1 for electrons, against a measured 1.2 and 2.8 (Supardan and colleagues, 2019)."], "quench_ps": 14.1, "partly_crystallised": false, "density_g_cm3": 4.021, "optical_permittivity_zz": 2.505, "gap_ev": {"r2scan": 5.189, "hse06": 6.271, "dielectric_dependent_pbe0": 8.509, "dielectric_dependent_pbe0_with_vibrations": 8.034}, "cations": {"Si": {"anions_around": 4.0, "median_bond_angstrom": 1.626}, "Tm": {"anions_around": 6.667, "median_bond_angstrom": 2.284}}, "largest_force_left_ev_angstrom": 0.023, "structure_from_learned_potential": {"lattice_angstrom": [[11.812, 0.0, 0.0], [0.0, 11.812, 0.0], [0.0, 0.0, 11.812]], "sites_fractional": [["O", 0.098, 0.7335, 0.0217], ["O", 0.5901, 0.1928, 0.5129], ["O", 0.5118, 0.2875, 0.8888], ["O", 0.6335, 0.1266, 0.7927], ["Si", 0.3253, 0.7451, 0.8204], ["Si", 0.7741, 0.8523, 0.3396], ["Si", 0.0672, 0.4511, 0.4224], ["Si", 0.4061, 0.6637, 0.0584], ["O", 0.0992, 0.1451, 0.6602], ["O", 0.0077, 0.9691, 0.4725], ["O", 0.4017, 0.7006, 0.9259], ["Si", 0.7598, 0.2874, 0.0174], ["O", 0.8491, 0.8708, 0.2291], ["O", 0.9278, 0.2281, 0.751], ["O", 0.8397, 0.0777, 0.5949], ["Tm", 0.3449, 0.9822, 0.9787], ["Si", 0.5321, 0.4186, 0.8515], ["O", 0.1401, 0.3356, 0.461], ["O", 0.9446, 0.1731, 0.4078], ["Si", 0.3969, 0.9743, 0.2554], ["O", 0.4029, 0.3121, 0.1414], ["Si", 0.1523, 0.9571, 0.2029], ["O", 0.4334, 0.8775, 0.3453], ["Si", 0.5718, 0.1651, 0.9045], ["O", 0.201, 0.4125, 0.1549], ["O", 0.1087, 0.8037, 0.6563], ["Si", 0.4059, 0.2425, 0.261], ["O", 0.7308, 0.5224, 0.4621], ["O", 0.721, 0.3992, 0.0851], ["O", 0.7925, 0.3078, 0.5599], ["O", 0.9414, 0.9256, 0.0373], ["O", 0.9858, 0.4971, 0.0923], ["O", 0.9638, 0.774, 0.8278], ["Si", 0.8023, 0.4056, 0.4651], ["O", 0.4131, 0.7876, 0.7213], ["O", 0.2601, 0.8589, 0.8696], ["O", 0.7017, 0.1072, 0.2539], ["O", 0.1327, 0.2729, 0.8378], ["O", 0.2636, 0.9932, 0.271], ["Si", 0.5419, 0.8026, 0.3876], ["Tm", 0.9514, 0.6352, 0.9617], ["Tm", 0.7567, 0.2003, 0.7004], ["O", 0.2888, 0.4904, 0.6164], ["Tm", 0.6713, 0.5893, 0.0625], ["O", 0.7424, 0.5585, 0.2412], ["O", 0.4901, 0.6047, 0.6197], ["O", 0.8231, 0.7239, 0.0588], ["O", 0.139, 0.6137, 0.207], ["Tm", 0.8525, 0.4079, 0.2032], ["O", 0.1246, 0.219, 0.0569], ["Tm", 0.2141, 0.4563, 0.7847], ["Si", 0.2064, 0.2375, 0.9517], ["Tm", 0.6107, 0.0349, 0.1255], ["O", 0.8545, 0.4612, 0.7225], ["O", 0.3637, 0.5322, 0.0737], ["O", 0.2762, 0.2488, 0.3041], ["O", 0.5569, 0.5011, 0.9525], ["Si", 0.7056, 0.6159, 0.3612], ["Si", 0.4839, 0.2738, 0.4893], ["O", 0.0416, 0.5276, 0.8409], ["Tm", 0.7437, 0.1566, 0.4086], ["Si", 0.4437, 0.7344, 0.5968], ["O", 0.0315, 0.4323, 0.2878], ["Si", 0.0388, 0.076, 0.3922], ["O", 0.3336, 0.7282, 0.5194], ["O", 0.1594, 0.1221, 0.4384], ["O", 0.7877, 0.5531, 0.9118], ["Tm", 0.0789, 0.8885, 0.9125], ["O", 0.1253, 0.8264, 0.225], ["O", 0.2775, 0.3625, 0.9587], ["O", 0.3034, 0.7385, 0.1182], ["Si", 0.9837, 0.7694, 0.6905], ["Si", 0.1682, 0.7275, 0.1396], ["O", 0.2451, 0.642, 0.7759], ["O", 0.1211, 0.5681, 0.4458], ["Si", 0.0931, 0.4906, 0.1768], ["O", 0.0513, 0.0409, 0.254], ["O", 0.5034, 0.0658, 0.9646], ["O", 0.6394, 0.8726, 0.3174], ["O", 0.1671, 0.9788, 0.0681], ["Si", 0.8311, 0.8586, 0.0901], ["Si", 0.8884, 0.96, 0.5431], ["Tm", 0.9917, 0.1075, 0.0643], ["Si", 0.4242, 0.4857, 0.6338], ["Si", 0.0494, 0.1701, 0.783], ["Si", 0.3179, 0.4067, 0.0855], ["O", 0.3495, 0.2301, 0.5098], ["O", 0.9403, 0.4309, 0.4771], ["O", 0.7821, 0.3246, 0.8856], ["O", 0.5285, 0.6817, 0.1091], ["Si", 0.7654, 0.451, 0.8257], ["O", 0.5397, 0.8065, 0.526], ["O", 0.5762, 0.6688, 0.3605], ["Si", 0.2352, 0.2351, 0.4335], ["O", 0.7176, 0.9213, 0.0549], ["O", 0.6431, 0.4276, 0.7651], ["O", 0.8915, 0.8525, 0.6274], ["O", 0.0697, 0.4251, 0.6593], ["O", 0.486, 0.305, 0.3523], ["Si", 0.9816, 0.5118, 0.7178], ["O", 0.4907, 0.3902, 0.5622], ["O", 0.6669, 0.1855, 0.0108], ["O", 0.8718, 0.245, 0.0847], ["O", 0.2882, 0.1356, 0.9247], ["Tm", 0.9913, 0.2598, 0.5758], ["O", 0.439, 0.9399, 0.1315], ["O", 0.4476, 0.1085, 0.2573], ["Tm", 0.1907, 0.6582, 0.582], ["O", 0.7975, 0.9458, 0.4382], ["O", 0.788, 0.7245, 0.3885], ["O", 0.4218, 0.4482, 0.7711], ["O", 0.7796, 0.3362, 0.3491], ["O", 0.9729, 0.634, 0.6523], ["O", 0.0343, 0.0723, 0.88]]}, "structure_after_r2scan": {"lattice_angstrom": [[11.767, 0.206, -0.083], [0.206, 11.568, 0.097], [-0.083, 0.097, 12.132]], "sites_fractional": [["O", 0.0935, 0.732, 0.0232], ["O", 0.5995, 0.1912, 0.5217], ["O", 0.512, 0.2897, 0.8982], ["O", 0.6393, 0.1295, 0.8006], ["Si", 0.3244, 0.7474, 0.8174], ["Si", 0.7723, 0.8563, 0.3357], ["Si", 0.0695, 0.4532, 0.4202], ["Si", 0.4043, 0.6613, 0.0502], ["O", 0.0954, 0.1415, 0.6697], ["O", 0.0144, 0.9667, 0.4718], ["O", 0.4061, 0.7109, 0.9236], ["Si", 0.761, 0.2883, 0.0263], ["O", 0.842, 0.8698, 0.225], ["O", 0.9146, 0.2255, 0.7425], ["O", 0.8404, 0.0794, 0.5826], ["Tm", 0.3502, 0.9719, 0.9796], ["Si", 0.5369, 0.4183, 0.8512], ["O", 0.1434, 0.335, 0.4641], ["O", 0.9494, 0.1758, 0.4071], ["Si", 0.3962, 0.9773, 0.2554], ["O", 0.4075, 0.3129, 0.1458], ["Si", 0.1523, 0.9574, 0.2009], ["O", 0.4271, 0.8796, 0.3479], ["Si", 0.5767, 0.1638, 0.9099], ["O", 0.2027, 0.4065, 0.1482], ["O", 0.1067, 0.8056, 0.6638], ["Si", 0.409, 0.2472, 0.2663], ["O", 0.7276, 0.5266, 0.4582], ["O", 0.7171, 0.4024, 0.0897], ["O", 0.7975, 0.3144, 0.5566], ["O", 0.9343, 0.9244, 0.0369], ["O", 0.9857, 0.4974, 0.095], ["O", 0.9598, 0.775, 0.8267], ["Si", 0.8053, 0.4099, 0.4608], ["O", 0.4097, 0.7899, 0.7193], ["O", 0.2541, 0.861, 0.866], ["O", 0.7067, 0.1116, 0.253], ["O", 0.1213, 0.2723, 0.841], ["O", 0.2624, 0.0018, 0.2625], ["Si", 0.5397, 0.8076, 0.3923], ["Tm", 0.9506, 0.632, 0.9598], ["Tm", 0.7407, 0.1971, 0.6821], ["O", 0.2879, 0.4899, 0.6184], ["Tm", 0.6729, 0.5909, 0.0575], ["O", 0.7414, 0.5626, 0.2401], ["O", 0.489, 0.6044, 0.6202], ["O", 0.8227, 0.721, 0.0579], ["O", 0.1461, 0.6097, 0.2042], ["Tm", 0.8546, 0.4089, 0.2054], ["O", 0.1191, 0.2186, 0.0552], ["Tm", 0.2165, 0.4517, 0.7848], ["Si", 0.1981, 0.2321, 0.9514], ["Tm", 0.608, 0.0399, 0.1321], ["O", 0.8567, 0.461, 0.7286], ["O", 0.358, 0.5292, 0.0551], ["O", 0.2794, 0.2565, 0.3086], ["O", 0.5599, 0.5098, 0.9419], ["Si", 0.7045, 0.6194, 0.3562], ["Si", 0.4876, 0.2709, 0.4916], ["O", 0.0453, 0.5267, 0.8395], ["Tm", 0.7509, 0.1581, 0.404], ["Si", 0.4398, 0.738, 0.5973], ["O", 0.0382, 0.4323, 0.288], ["Si", 0.0444, 0.0748, 0.3908], ["O", 0.3278, 0.7329, 0.5233], ["O", 0.1663, 0.1178, 0.436], ["O", 0.7886, 0.5536, 0.9103], ["Tm", 0.0747, 0.8887, 0.9124], ["O", 0.1309, 0.8239, 0.2251], ["O", 0.2757, 0.353, 0.9577], ["O", 0.3017, 0.7402, 0.1081], ["Si", 0.982, 0.7707, 0.6939], ["Si", 0.1684, 0.7263, 0.1365], ["O", 0.2498, 0.6396, 0.7781], ["O", 0.1204, 0.5719, 0.4449], ["Si", 0.0955, 0.4877, 0.1764], ["O", 0.05, 0.04, 0.2561], ["O", 0.5049, 0.0659, 0.9678], ["O", 0.635, 0.8827, 0.3255], ["O", 0.1595, 0.9765, 0.0686], ["Si", 0.8264, 0.8577, 0.0891], ["Si", 0.893, 0.9591, 0.5358], ["Tm", 0.9888, 0.105, 0.0648], ["Si", 0.4242, 0.4849, 0.6349], ["Si", 0.0379, 0.171, 0.7851], ["Si", 0.3176, 0.4018, 0.0788], ["O", 0.3561, 0.2224, 0.5078], ["O", 0.9426, 0.4351, 0.4712], ["O", 0.7991, 0.3253, 0.9031], ["O", 0.5235, 0.6739, 0.1085], ["Si", 0.7727, 0.445, 0.8315], ["O", 0.5354, 0.8086, 0.527], ["O", 0.5739, 0.6739, 0.3593], ["Si", 0.2395, 0.2328, 0.4335], ["O", 0.7085, 0.9206, 0.056], ["O", 0.6515, 0.4122, 0.7714], ["O", 0.8896, 0.8526, 0.6224], ["O", 0.0705, 0.4211, 0.6611], ["O", 0.4909, 0.3039, 0.3578], ["Si", 0.983, 0.5095, 0.7204], ["O", 0.4902, 0.3875, 0.5636], ["O", 0.6717, 0.1842, 0.0145], ["O", 0.8707, 0.2456, 0.1007], ["O", 0.2792, 0.125, 0.9249], ["Tm", 0.9901, 0.2586, 0.576], ["O", 0.4401, 0.9419, 0.1365], ["O", 0.4508, 0.1092, 0.263], ["Tm", 0.1866, 0.6585, 0.5827], ["O", 0.806, 0.9487, 0.4289], ["O", 0.7879, 0.7257, 0.3844], ["O", 0.4269, 0.445, 0.7679], ["O", 0.7822, 0.3397, 0.349], ["O", 0.9739, 0.6342, 0.6541], ["O", 0.0234, 0.0748, 0.8838]]}, "run_times": ["r²SCAN and HSE06 on the channel's crystal in our DFT code (4 atoms): 11 s on 16 vCPUs (Intel Xeon).", "melt, quench and vibrations of the glass with PET-MAD, 6 runs (114 atoms): 1,681 to 2,098 s each on 4 vCPUs (AMD EPYC, Intel Xeon).", "r²SCAN relaxation of the glass in our DFT code, 6 runs (114 atoms): 259 to 914 s each on 16 vCPUs (AMD EPYC, Intel Xeon).", "levels of the glass in our DFT code, once with HSE06 and twice with dielectric-dependent PBE0, 6 runs (114 atoms): 216 to 539 s each on 16 vCPUs (AMD EPYC, Intel Xeon).", "melt and quench of the insulator on the channel with PET-MAD, 10 runs (291 atoms): 1,097 to 1,828 s each on 16 vCPUs (AMD EPYC, Intel Xeon).", "r²SCAN relaxation of the stack in our DFT code, 10 runs (381 atoms): 463 to 1,417 s each on 16 vCPUs (AMD EPYC, Intel Xeon)."]}